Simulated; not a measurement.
{"formula": "SrFe4Si6", "space_group": "I-42m", "property": "relaxed structure and formation energy", "method": {"name": "r²SCAN", "program": "dft", "known_error": "On magnetic metals in our tests, it missed measured formation enthalpies by 0.08 eV per atom and volumes by 2% on average. Its competing phases and elements may have used any of our builds. Put on one zero, their energies agreed within 0.13 meV per atom in nine of ten, but about one magnetic run in fifty ended in another state."}, "notes": ["The hull is built from a list of measured and predicted phases of these elements, in the same method. Most of those were relaxed by a learned potential and then loosely by DFT, which in a few left the potential's cell as it was.", "In our tests the cohesive energies of 22 transition metals missed by 0.4 eV per atom on average, and a compound carries its elements' errors in proportion.", "A label such as Si1 counts that element's sites, in the structure's order.", "Our list of phases has no other structure of this formula, so none was compared.", "r²SCAN puts the magnetic metals Cr, Fe and Co too low in energy beside many of their compounds, so one that has been made can seem unstable, most of all where that element is among its competing phases. In our tests, the formation energies of CoSb, Co₂P, Zr₂Co, HfCo₂, FeGe, FeSi and Cr₃Si lay about 0.1 to 0.2 eV per atom above measured ones, but those of Pt's alloys with Cr or Fe (CrPt₃, FePt, FePt₃ and Fe₃Pt) lay about as far below.", "r²SCAN can give a metal moments that are too large, or that the real one lacks, and can choose the wrong order."], "caution": "Some of these results are doubtful; see the notes after them.", "structure": {"cell": {"a": 6.142, "c": 8.439}, "sites": [["Sr", "2a", 0, 0, 0], ["Fe", "8i", 0.1569, 0.1569, 0.4094], ["Si", "4c", 0, 0.5, 0], ["Si", "8i", 0.1877, 0.1877, 0.6991]], "relaxed_in": "r²SCAN", "before_relaxation": {"source": "a guess, made by putting other elements into a known structure and scaling its cell", "space_group": "I-42m", "cell": {"a": 6.092, "c": 8.588}, "sites": [["Sr", "2a", 0, 0, 0], ["Fe", "8i", 0.1812, 0.1812, 0.4212], ["Si", "4c", 0, 0.5, 0], ["Si", "8i", 0.1659, 0.1659, 0.7053]]}}, "values": {"formation_energy_eV_per_atom": -0.103, "energy_above_hull_meV_per_atom": 224, "cohesive_energy_eV_per_atom": 4.51, "band_gap_eV": 0.0, "states_at_fermi_level_per_eV_per_atom": 0.07, "unenhanced_sommerfeld_coefficient_mJ_per_K2_per_mol_of_atoms": 0.17, "density_g_per_cm3": 5.0, "volume_Å3_per_atom": 14.47, "magnetic_order": "antiferromagnetic", "kind_of_order_is_decided_in_this_method": true, "net_moment_μB_per_formula_unit": 0.0, "dimensions_of_bonding": 3, "is_polar": false, "nearest_neighbours_Å": {"Fe–Si": 2.23, "Sr–Si": 3.02}, "neighbours": {"Sr": "12 Si (4 at 3.02, 4 at 3.07 and 4 at 3.19 Å) and 4 Fe at 3.08 Å", "Fe": "6 Si at 2.23 to 2.46 Å, 3 Fe (2 at 2.46 and 1 at 2.73 Å) and 1 Sr at 3.08 Å", "Si1": "4 Fe at 2.44 Å, 4 Si at 2.80 Å and 2 Sr at 3.07 Å", "Si2": "4 Fe (1 at 2.23, 2 at 2.31 and 1 at 2.46 Å), 2 Si at 2.80 Å and 2 Sr at 3.02 and 3.19 Å"}, "lowest_mixture_of_other_formulas": [{"formula": "FeSi", "space_group": "P2_13", "share_of_atoms": 0.545, "formation_energy_eV_per_atom": -0.276, "structure_is_from": "the Materials Project"}, {"formula": "FeSi2", "space_group": "Cmce", "share_of_atoms": 0.273, "formation_energy_eV_per_atom": -0.284, "structure_is_from": "the Materials Project"}, {"formula": "SrSi", "space_group": "Cmcm", "share_of_atoms": 0.182, "formation_energy_eV_per_atom": -0.547, "structure_is_from": "the Materials Project"}], "energy_above_that_mixture_meV_per_atom": 224}, "notes_on_the_results": {"notes": ["DFT reaches this structure both by itself and after a learned potential has taken the relaxation's first steps. No distortion of lower symmetry was looked for, except any that an order of spins or orbitals brings, so the crystal may be unstable against one.", "The states at the Fermi level are averaged over about 0.1 eV. Its bands overlap so little that this average may be what gives it most of them, so they and the Sommerfeld coefficient are only rough.", "The formation energy is relative to fcc Sr (ferromagnetic in r²SCAN, unlike the real metal; the moments lower that metal by about 8 meV per Sr atom), ferromagnetic bcc Fe and diamond Si.", "In its magnetic order, a distortion strains the crystal by up to 0.6% and shifts atoms by up to 0.10 Å, which is averaged out in the structure that is given.", "Any gap is under 0.05 eV, as the valence and conduction bands touch or nearly do."]}, "run_times": {"relaxation_and_ground_state": ["The learned potential PET-OMat, first guess at the structure, which DFT may not use (11 atoms): 12 s on 4 vCPUs (AMD EPYC).", "r²SCAN single point, 10 runs: from 9 s (11 atoms, 192 k-points, light settings) to 26 s (22 atoms, 96 k-points, spin-polarised, light settings) on 4 vCPUs (AMD EPYC), summing to 2.8 min.", "r²SCAN single point, 14 runs (spin-polarised): from 7 s (22 atoms, 96 k-points, light settings) to 22 s (22 atoms, 108 k-points) on 16 vCPUs (AMD EPYC), summing to 3.1 min.", "r²SCAN relaxation, 9 runs (spin-polarised): from 14 s (11 atoms, 5×5×5 k-mesh, 6 steps) to 36 s (22 atoms, 108 k-points, 8 steps) on 16 vCPUs (AMD EPYC), summing to 3.2 min.", "r²SCAN single point with band energies, 4 runs (22 atoms, 108 k-points, spin-polarised): from 22 s (bands at 9 k-points) to 48 s (bands at 104 k-points) on 16 vCPUs (AMD EPYC), summing to 2.2 min.", "Together these used 2.5 vCPU-hours."]}}